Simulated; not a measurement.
{"formula": "Li2PdTeO6", "space_group": "R3", "property": "spin–orbit splittings at the band edges", "method": {"name": "r²SCAN with spin–orbit coupling", "program": "dft", "known_error": "In our tests on 11 semiconductors with no atom heavier than tellurium, r²SCAN's split-off energies were typically 5% under the measured ones (in Carrier and Wei, arXiv:cond-mat/0403409), while its gaps are usually too narrow, and its spin splittings have had only one test against measurement (Sakano et al., arXiv:1205.3005)."}, "notes": ["The bands, and so the gap, were made self-consistent with spin–orbit coupling, with no atom moved.", "Coordinates of k are in the reciprocal axes of the conventional cell.", "The remaining notes are on the crystal's structure and ground state.", "In our tests on compounds of Rh, Ir, Pd, Pt or Au with oxygen or a halogen, the gap in r²SCAN was typically 30 to 50% narrower than HSE06's, which may itself be too wide."], "values": {"r²SCAN_gap_without_the_coupling_eV": 2.34, "r²SCAN_gap_with_the_coupling_eV": 2.32, "valence_top_at": "near k = (0.53, −0.25, 0.8)", "conduction_bottom_at": "near k = (0.52, −0.22, 0.65)", "valence_spin_splitting_meV": 40, "conduction_spin_splitting_meV": 17}, "structure": {"cell": {"a": 5.124, "c": 14.273}, "sites": [["Li", "3a", 0, 0, 0], ["Li", "3a", 0, 0, 0.2597], ["Pd", "3a", 0, 0, 0.4658], ["Te", "3a", 0, 0, 0.79], ["O", "9b", 0.0013, 0.6385, 0.0517], ["O", "9b", 0.0371, 0.3531, 0.5373]], "relaxed_in": "r²SCAN", "starting_structure": "a calculated one, made by putting other elements into a structure from the Materials Project or the Crystallography Open Database and relaxing it with the learned potential PET-OMat"}, "ground_state": {"method": "r²SCAN", "program": "dft", "energy_above_hull_meV_per_atom": 0, "magnetic_order": "none"}, "notes_on_the_results": {"notes": ["Without the coupling, neither edge is a threefold level that lies clear of the other bands, so no split-off energy is given.", "Spins at the valence edge: the band's two branches lie 40 meV apart. The edge is a valley away from the k-points at which time reversal makes them meet, so it has no linear coefficient. Of such points the band comes nearest to the edge at the zone-boundary point k = (0, 0.5, 1), 34 meV lower, near which its branches part by 2αk, with α of 0.08 eV Å roughly along [1 −2 0] and next to nothing across it.", "Spins at the conduction edge: the band's two branches lie 17 meV apart. The edge is a valley away from the k-points at which time reversal makes them meet, so it has no linear coefficient. Of such points the band comes nearest to the edge at the zone-boundary point k = (0.5, 0, 0.5), 93 meV higher, near which its branches part by 2αk, with α of 0.10 eV Å roughly along [0 1 0] and next to nothing across it."]}, "run_times": {"this_property": ["r²SCAN+SOC single point with band energies (10 atoms, 98 k-points, with a search for the band edges over many further k-points): 15 s on 16 vCPUs (AMD EPYC)."]}}